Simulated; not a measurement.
{"formula": "Cu5Te6", "space_group": "C2/m", "property": "optical response and colour of a metal", "method": {"name": "r²SCAN", "program": "dft", "known_error": "In our tests on 21 metals, its reflectance near 633 nm missed the measured one by 4 percentage points in the median, but by 19 to 28 in copper, TiN and AuAl₂, and in an earlier test by 38 in VN."}, "notes": ["The spectrum is that of independent particles, without local fields or spin–orbit coupling. The free electrons' damping isn't calculated, but taken as 0.1 eV. The transitions between bands are smeared by 0.1 eV, and their lifetimes, which would smooth peaks and dips, are left out.", "A reflectance is a flat surface's at normal incidence, and the colour is that of its mirror reflection in daylight. They and ε are means over polarisations. The film is free-standing and has that mean ε, and the sunlight is AM1.5G. The sphere is far smaller than the wavelength, and a value for a range is a mean over photon energy. The dip is the lowest clear local minimum from 390 to 750 nm, and its place is only rough.", "r²SCAN puts the filled d bands of Cu too high, so any transitions from them begin too low, in a true metal by some tenths of an eV.", "The lowest plasmon is taken as the first energy at which ε₁ rises through zero with an ε₂ under 2, or under 5 if that zero is sharp. The strongest peak of energy loss can lie far higher. Over 8 eV ε₁ often grazes zero, so the plasmon can be many eV wide, and another zero could have counted. Its energy hasn't been tested against measurement."], "caution": "The crystal's structure or ground state is in some doubt; see the notes after the results.", "values": {"unscreened_plasma_energy_of_free_electrons_eV": 4.67, "least_unscreened_plasma_energy_over_polarisations_eV": 4.3, "polarisation_of_plasmon_and_onset": "in the direction in which the crystal conducts best", "lowest_plasmon_eV": 16.83, "interband_onset_eV": null, "reflectance_percent": {"450 nm": 26, "550 nm": 70, "633 nm": 81, "650 nm": 83}, "permittivity_at_633_nm": {"ε1": -12, "ε2": 5.2}, "dip_in_reflectance": {"wavelength_nm": 430, "reflectance_percent": 24}, "interband_ε2": {"0.5 eV": 138, "0.75 eV": 81, "1 eV": 42, "1.25 eV": 21, "1.5 eV": 12, "2 eV": 4.7, "3 eV": 5.4, "5 eV": 5.9}, "plasmonic_quality_−ε1/ε2_at_633_nm": 2.3, "colour_CIELAB": {"L*": 86, "a*": -3, "b*": 41, "C*": 41}, "sunlight_absorbed_by_an_opaque_piece_percent": 27, "daylight_through_a_10_nm_film_percent": 57, "width_of_hyperbolic_range_eV": 0.0, "absorption_of_a_small_sphere_in_water_um2_per_um3": {"400 to 700 nm": 34, "700 to 1350 nm": 2.3}, "mean_interband_ε2_from_800_to_2500_nm": 52}, "structure": {"cell": {"a": 6.646, "b": 11.588, "c": 6.76, "beta": 109.72}, "sites": [["Cu", "2a", 0, 0, 0], ["Cu", "4g", 0, 0.3288, 0], ["Cu", "4h", 0, 0.1646, 0.5], ["Te", "4i", 0.2469, 0, 0.7754], ["Te", "8j", 0.236, 0.1728, 0.2545]], "relaxed_in": "r²SCAN", "starting_structure": "a calculated one from the Alexandria database"}, "ground_state": {"method": "r²SCAN", "program": "dft", "energy_above_hull_meV_per_atom": 105, "magnetic_order": "none"}, "notes_on_the_results": {"notes": ["The free electrons' plasma energy is 4.67 eV (5.2 at 48° from a, 4.5 along b and 4.3 at 28° from c). The plasmon is given for light polarised in the direction in which the crystal conducts best. That polarisation's ε₁ first rises through zero at 2.78 eV, but with an ε₂ of 3.7 that is too damped to count as a plasmon. With such a loss a zero counts only if its width is under a fifth of its energy, and this one's width is 0.61 eV. The lowest zero that is sharp, or has little loss, is the plasmon at 16.83 eV.", "Up to 8 eV, the mean ε₂ of the transitions between bands has local peaks of 13 at 3.9 eV and 5.0 at 7.2 eV. For light polarised in the direction in which the crystal conducts best, the ε₂ of the transitions between bands is already over 1 at 0.3 eV, the lowest energy that is looked at, so no onset is given. A clear window, in which it stays under 1 just above the plasmon, is looked for only where the plasmon lies under 5 eV.", "At 633 nm, depending on the polarisation, the reflectance runs from 79 to 84%, a contrast of 5 points.", "Between 0.5 and 5 eV, a small sphere of it in water absorbs with its most prominent peak at 2.48 eV, where its cross-section for each volume is 71 μm² per μm³ and ε is −3.3 + 3.2i for the polarisation that absorbs most. By 5 eV that cross-section has risen further, to 90. The sphere's plasmon needs ε₁ near −3.5 and a small ε₂.", "From 6.46 eV to 7.10 eV, ε₁ is negative for one polarisation and positive for another, and that is the widest of several such stretches. But to count as hyperbolic it has to be larger in size than ε₂ in both, and no such range is 0.05 eV wide. Within that stretch it comes nearest at 6.78 eV, where ε is −0.30 + 4.1i nearly perpendicular to the ab plane and 0.30 + 4.1i along b.", "The remaining notes are on the crystal's structure and ground state.", "Started from a learned potential's guess instead, DFT relaxes the crystal into another form, with space group C2/m and 25.34 Å³ per atom, which is 9 meV per atom lower, and which the energy above the hull doesn't count."]}, "run_times": {"this_property": ["r²SCAN single point with independent-particle optics (11 atoms, 294 k-points, 167 bands, k·p interpolation between the k-points): 1.7 min on 16 vCPUs (Intel Xeon)."]}}